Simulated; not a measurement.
{"formula": "MgScGaS4", "space_group": "Pnma", "property": "core-level shift in X-ray photoemission", "of": {"line": "Ga 2p", "reference": "gallium, in space group 64"}, "method": {"name": "r²SCAN without spin–orbit coupling, with a core electron taken out of one atom in a supercell of 56 atoms, and the valence electrons relaxed (ΔSCF). Our own script subtracts the reference crystal's result", "program": "VASP 6.6.1, with our DFT code and pydefect 0.10.1 for a charged supercell's images", "known_error": "In our tests on 31 lines of mostly covalent crystals with a gap and no oxygen or halogen, it missed the measured shifts by 0.3 eV on average, usually too high, and by about 0.9 in diamond, AlN and ZnS, while in ionic oxides most shifts were about 1 eV too high."}, "notes": ["The hole leaves the supercell charged. The screening part includes a correction of +0.33 eV for its periodic images, with the electrons' permittivity of 5.1 to 6.1 that our DFT code gives in r²SCAN.", "Counted from the valence band's top, as the known error's measurements of such crystals are too, a shift tells as much of that top as of the atom's charge. Counted from the Fermi level, as most spectra are, the line would lie higher by up to that top's real distance from the conduction band. The top is r²SCAN's, whose error differs between kinds of state, so a small shift between two crystals with unlike tops may be the functional's.", "A positive shift is a higher binding energy than the reference's. The initial-state part is from the level's depth in the ground state, and the screening part is positive where the hole is screened less well than in the reference. Satellites, vibrations and surfaces are left out.", "The level's depth is from the crystal's own cell, and the screening part from two runs of the supercell with the same settings, with the hole and without. There the hole's atom is a species of its own, and the others may have softer PAW files.", "The reference was calculated at its measured structure.", "The remaining notes are on the crystal's structure and ground state.", "The gap in r²SCAN is typically 20 to 30% too narrow, by our tests."], "values": {"binding_energy_from_the_valence_band_top_eV": 1116.34, "binding_energy_shift_eV": -0.06, "initial_state_part_eV": -1.2, "screening_part_eV": 1.14, "counted_from": "the valence band's top", "reference_counted_from": "the Fermi level"}, "structure": {"cell": {"a": 12.864, "b": 7.454, "c": 6.085}, "sites": [["Mg", "4c", 0.234, 0.25, 0.4941], ["Sc", "4a", 0, 0, 0], ["Ga", "4c", 0.4098, 0.25, 0.9093], ["S", "4c", 0.0731, 0.25, 0.7494], ["S", "4c", 0.4095, 0.25, 0.2781], ["S", "8d", 0.1657, 0.5101, 0.2437]], "relaxed_in": "r²SCAN", "starting_structure": "a calculated one from the Open Quantum Materials Database"}, "ground_state": {"method": "r²SCAN", "program": "our DFT code", "energy_above_hull_meV_per_atom": 0, "magnetic_order": "none"}, "run_times": {"this_property": ["Our DFT code, r²SCAN DFPT permittivity and Born charges with their ground state (28 atoms, 36 k-points, further k-points of its own for the field's response): 69 s on 16 vCPUs (AMD EPYC).", "pydefect, image-charge correction: 1 s on 4 vCPUs (AMD EPYC).", "Its runs, timed or not, include those on its reference."]}}